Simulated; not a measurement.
{"formula": "CoSbO2Br", "space_group": "P2_1/m", "property": "refractive index and optical absorption", "method": {"name": "r²SCAN+U+rVV10 by independent particles, moved to HSE06's gap, without excitons, local fields, phonons or spin–orbit coupling", "program": "dft", "known_error": "We have no test on magnets, and in our tests on 54 other crystals with direct gaps over 1.2 eV, it missed the refractive index measured below the gap by 3% on average."}, "notes": ["In a magnet one shift for all transitions is crude, and those within an ion's own shell, which colour many such crystals, are missing. Its magnetic order, with its orbitals, has less symmetry than the given structure, and so adds to any difference between polarisations. Domains, or warmth, would average that part out. If p, d or f levels of Sb form a band edge, spin–orbit coupling mixes them, which can brighten a weak or forbidden transition, though not one that parity forbids, and can shrink the spread between polarisations.", "The onsets share the error of HSE06's gap. In our tests on 44 magnetic insulators of 3d metals, HSE06 missed the measured gap, mostly an edge of absorption, by 0.7 eV on average, and was usually too wide.", "The remaining notes are on the crystal's structure and ground state.", "In our tests on oxides, the gap in r²SCAN with a U missed measured ones by 0.5 eV on average, and was about as often too wide as too narrow.", "r²SCAN+U+rVV10 can choose the wrong magnetic order, or give one to a crystal that really has none."], "caution": "The crystal's structure or ground state is in some doubt; see the notes after the results.", "values": {"refractive_index_at_long_wavelengths": 2.22, "electronic_permittivity": 4.91, "refractive_index_at_589_nm": 2.3, "refractive_index_at_589_nm_by_polarisation": {"at 28° from a": 2.22, "along b": 2.28, "at 15° from c": 2.39}, "birefringence_at_long_wavelengths": 0.146, "birefringence_at_589_nm": 0.169, "abbe_number": 20, "onset_of_direct_absorption_at_1_per_μm_eV": 3.68, "onset_above_band_gap_eV": 0.35, "onset_of_direct_absorption_at_10_per_μm_eV": 4.4, "direct_absorption_at_589_nm_per_μm": 0, "efficiency_of_an_ideal_solar_cell_0.5_μm_thick_by_direct_absorption_percent": 0.7}, "structure": {"cell": {"a": 6.069, "b": 3.777, "c": 7.525, "beta": 76.47}, "sites": [["Co", "2e", 0.1572, 0.25, 0.0808], ["Sb", "2e", 0.1774, 0.25, 0.6032], ["O", "2e", -0.0095, 0.25, 0.8639], ["O", "2e", 0.9861, 0.25, 0.392], ["Br", "2e", 0.5306, 0.25, 0.182]], "relaxed_in": "r²SCAN+U+rVV10 (U = 2.3 eV on Co)", "starting_structure": "a calculated one from the Alexandria database"}, "ground_state": {"method": "r²SCAN+U+rVV10", "program": "dft", "energy_above_hull_meV_per_atom": 47, "magnetic_order": "antiferromagnetic"}, "notes_on_the_results": {"notes": ["Every transition is moved up by 0.83 eV, which makes the least direct gap 3.37 eV, as in HSE06. The band gap in HSE06 is 3.33 eV, and without phonons nothing is absorbed between the two.", "The transition across r²SCAN+U+rVV10's least direct gap is forbidden or nearly so: its Kane energy 2|p|²/m is under 0.01 eV. The first transition at that point whose mean Kane energy is 1 eV or more lies 1.71 eV higher.", "Direct absorption that is under 1 per μm, but can still matter in a thick piece, begins at the least direct gap of 3.37 eV.", "Some polarisation reaches 1 per μm at 3.67 eV, and at 3.78 eV all of them do, a spread of 0.11 eV. The first polarisation lies at 42° from b and the last nearly perpendicular to the bc plane, 75° apart.", "Up to 10 eV, the mean ε₂, smoothed by 0.1 eV, has a peak of 7.4 at 6.6 eV.", "The remaining notes are on the crystal's structure and ground state.", "The crystal's relaxation moved far from the starting structure.", "The lowest calculated mixture of competing phases rests on the fitted energy of Co, with which that metal's compounds are usually off by 0.1 eV for each of its atoms, and seldom by over 0.3. Alloys and other metal-rich compounds of Co are left out in r²SCAN+U+rVV10, and one of them might lower the mixture.", "In its magnetic order, a distortion strains the crystal by up to 0.2%, which is averaged out in the structure that is given."]}, "run_times": {"this_property": ["HSE06 single point with band energies (20 atoms, 24 k-points, bands at 5 k-points, spin-polarised): 89 s on 16 vCPUs (Intel Xeon).", "r²SCAN+U+rVV10 single point with independent-particle optics (20 atoms, 120 k-points, 60-point k-mesh for the optics, 190 bands, k·p interpolation between the k-points, spin-polarised): 1.9 min on 16 vCPUs (Intel Xeon).", "r²SCAN+U+rVV10 single point with independent-particle optics (20 atoms, 120 k-points, 1 k-point for the optics, 54 empty bands, spin-polarised): 73 s on 16 vCPUs (Intel Xeon).", "Together these used 74 vCPU-minutes."]}}